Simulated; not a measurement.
{"formula": "KPbMnCl6", "space_group": "C2/c", "property": "orbital make-up of the electronic states", "method": {"name": "r²SCAN+U+rVV10 (U = 1.7 eV on Mn), with Löwdin's projections of the states", "program": "our DFT code", "known_error": "In our tests on eleven compounds of Cr to Ni, VASP's U, which acts on other orbitals than our DFT code's, gave the d states 1 to 9 points more of the valence edge, in one made the lowest empty state another band's, and moved the d states' centre up by up to 0.4 eV and the anion's p down by up to 0.6 in the five where those were compared, while another choice of orbitals often changes a share by 10 to 60% of itself."}, "notes": ["Our DFT code projects the states on free atoms' orbitals, made orthogonal by Löwdin's method, and our own script averages over energy, so counts and shares are approximate.", "A shell's centre is the mean energy of the middle 80% of its filled states, over all its element's atoms, and its marks are the means around their 10% and 90% points. Its count includes its share of the bonds, so a formally empty shell has one too.", "Energies are from the valence-band top, and states are counted down to −12 eV, or −17 for K 3p, Pb 6s, Pb 6p and Cl 3p. A shell may have gaps between its marks, so its centre is a mean and needn't be a level. Weight in a distant band can pull a mark far out, and the centre too.", "The U lowers the filled states of the shell that it acts on and raises the empty ones, so these figures depend on its size.", "The shares of the highest filled and the lowest empty state are means over any states that are degenerate with them. Those within 0.3 eV can differ, since a flatter band nearby can outweigh that state.", "The rest of the states lies in shells that aren't named, such as most elements' outer s, or in no orbital, as between the atoms. Most metals' empty p shells aren't projected on, so their neighbours' counts and shares take in part of that weight.", "These states are calculated without spin–orbit coupling, which would split Pb 6p.", "The remaining notes are on the crystal's structure and ground state.", "In our tests on five chlorides and bromides, the gap in r²SCAN with a U was up to 1.5 eV too narrow.", "r²SCAN+U+rVV10 can choose the wrong magnetic order, or give one to a crystal that really has none.", "With a U, an order of the d orbitals can distort a crystal far more than it really does."], "caution": "The crystal's structure or ground state is in some doubt; see the notes after the results.", "structure": {"cell": {"a": 7.119, "b": 12.156, "c": 12.118, "beta": 92.53}, "sites": [["K", "4a", 0, 0, 0], ["Pb", "4e", 0, 0.3232, 0.25], ["Mn", "4e", 0, 0.667, 0.25], ["Cl", "8f", 0.1243, 0.4663, 0.8678], ["Cl", "8f", 0.1447, 0.1985, 0.8617], ["Cl", "8f", 0.2052, 0.1707, 0.3694]], "relaxed_in": "r²SCAN+U+rVV10 (U = 1.7 eV on Mn)", "starting_structure": "a calculated one from the Alexandria database"}, "values": {"filled_shells": {"K 3p": {"electrons_per_atom": 6.0, "centre_eV": -11.74, "lower_mark_eV": -11.8, "upper_mark_eV": -11.7}, "Pb 6s": {"electrons_per_atom": 2.0, "centre_eV": -5.82, "lower_mark_eV": -7.4, "upper_mark_eV": -0.3}, "Pb 6p": {"electrons_per_atom": 1.2, "centre_eV": null, "lower_mark_eV": null, "upper_mark_eV": -1.5}, "Mn 3d": {"electrons_per_atom": 5.0, "centre_eV": -3.78, "lower_mark_eV": -4.7, "upper_mark_eV": -1.4}, "Cl 3p": {"electrons_per_atom": 5.5, "centre_eV": -1.91, "lower_mark_eV": -3.6, "upper_mark_eV": -0.6}}, "shares_within_0.3_eV_of_the_valence_band_top_percent": {"Cl 3p": 76, "Pb 6s": 12, "Mn 3d": 9, "Pb 6p": 1, "the rest": 1}, "shares_within_0.3_eV_of_the_conduction_band_bottom_percent": {"Cl 3p": 57, "Mn 3d": 39, "Pb 6p": 1, "the rest": 3}, "shares_of_the_highest_filled_state_percent": {"Cl 3p": 76, "Pb 6s": 11, "Mn 3d": 11, "Pb 6p": 1, "the rest": 1}, "shares_of_the_lowest_empty_state_percent": {"Cl 3p": 53, "Mn 3d": 40, "Pb 6p": 2, "the rest": 5}, "other_spins_edge_below_the_valence_band_top_eV": 0.2, "other_spins_edge_above_the_conduction_band_bottom_eV": 2.65, "top_and_bottom_have_opposite_spins": false}, "ground_state": {"method": "r²SCAN+U+rVV10", "program": "our DFT code", "energy_above_hull_meV_per_atom": 72, "magnetic_order": "ferromagnetic", "kind_of_order_is_decided_in_this_method": false}, "notes_on_the_results": {"notes": ["Part of Pb 6p lies far down, among the s bands, which pull its lower mark down to −14.3 eV, and can pull its centre too, which comes out at −4.27 eV, so neither is given as a value.", "The highest energy at which K 3p holds most of the states is −11.67 eV, and the next band begins 4.80 eV above that.", "The remaining notes are on the crystal's structure and ground state.", "The crystal's relaxation began in space group P-31c with 18 atoms in the primitive cell, and didn't keep that symmetry.", "The magnetic order is undecided, since the lowest states are too close to rank with confidence. The spins lie 7.0 Å or more apart and hardly couple, so they would be paramagnetic at all but the lowest temperatures.", "The gap depends on the order: in r²SCAN+U+rVV10 and on the same k-points, another state, with opposed spins and no net moment, has a gap that is 0.12 eV wider.", "The electrons with a U may settle in several states, and this is the lowest that a search found in this cell."]}, "run_times": {"this_property": ["Our DFT code, r²SCAN+U+rVV10 single point with density of states (18 atoms, 75 k-points, 405-point k-mesh for the density of states, spin-polarised): 2.9 min on 16 vCPUs (Intel Xeon)."]}}